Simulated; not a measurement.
{"formula": "Al2O3", "space_group": "Cmcm", "property": "dielectric response", "method": {"name": "r²SCAN perturbation theory, at 0 K", "program": "dft", "known_error": "In our tests against measurements, in r²SCAN, electronic permittivities of main-group and closed-shell compounds were typically 4% too high (65 crystals), and static ones over 40 were from 6 to 130% too high, the largest worst (8, mostly measured at room temperature)."}, "notes": ["The indices and the reflectance, at normal incidence, hold well below the gap and above the vibrations, and the polarisability is by Clausius and Mossotti's relation. A single permittivity is a mean over directions, and the single index and the reflectance follow from the mean electronic permittivity. The principal indices are listed lowest first, and the birefringence is their spread.", "Tensors have x along a and y in the plane of a and b, and a Born tensor is that of the atom at its site's listed position, with a row for each direction of the field. An element's sites are numbered in the structure's order.", "The listed frequencies are harmonic, at Γ and transverse, with each degenerate set given once. Stability away from Γ wasn't calculated.", "The remaining notes are on the crystal's structure and ground state.", "The gap in r²SCAN is typically 20 to 30% too narrow, by our tests."], "values": {"static_permittivity": 52.1, "electronic_permittivity": 3.28, "ionic_permittivity": 48.8, "refractive_index": 1.81, "principal_refractive_indices": [1.799, 1.817, 1.82], "birefringence": 0.021, "reflectance_below_the_gap": 0.083, "electronic_polarisability_Å3_per_formula_unit": 4.22, "static_permittivity_tensor": [[13.3, 0, 0], [0, 11.6, 0], [0, 0, 131]], "electronic_permittivity_tensor": [[3.3, 0, 0], [0, 3.24, 0], [0, 0, 3.31]], "born_charges_e": [{"site": "Al1", "mean": 2.97, "tensor": [[3.03, 0, 0], [0, 2.99, -0.13], [0, -0.05, 2.88]]}, {"site": "Al2", "mean": 3.22, "tensor": [[3.27, 0, 0], [0, 3.09, 0], [0, 0, 3.32]]}, {"site": "O1", "mean": -2.02, "tensor": [[-1.83, 0, 0], [0, -2.04, 0], [0, 0, -2.19]]}, {"site": "O2", "mean": -2.09, "tensor": [[-2.23, 0, 0], [0, -2.02, 0.26], [0, 0.32, -2.0]]}], "infrared_active_frequencies_cm-1": [95, 228, 285, 362, 390, 437, 518, 544, 574, 612, 638, 667, 783], "permittivity_that_each_adds": [40.2, 1.25, 2.16, 0.12, 0.42, 2.12, 2.05, 0.05, 0.17, 0.09, 0.01, 0.09, 0.07], "other_optical_frequencies_cm-1": [86, 168, 242, 323, 361, 369, 421, 501, 532, 538, 616, 635, 720, 748], "highest_polar_longitudinal_frequency_cm-1": 918}, "measured": ["Measured on Al2O3 (phase not stated): electronic permittivity 3.1 (square of refractive index).", "Measured on Al2O3 (phase not stated): electronic permittivity 3.05.", "Measured on Al2O3 (corundum, R-3c): highest zone-centre phonon 751 cm⁻¹ (ceramic, Raman backscattering).", "Measured on Al2O3 (phase not stated): refractive index 1.768 (wavelength and polarisation not clearly stated).", "Measured on Al2O3 (sapphire, R-3c): refractive index 1.762 (mean index).", "Measured on Al2O3 (phase not stated): refractive index 1.77 (approximate).", "Measured on Al2O3 (phase not stated): size of the birefringence 0.008.", "Measured on Al2O3 (sapphire, R-3c): size of the birefringence 0.008 (single crystal, at 1053 nm).", "Measured on Al2O3 (sapphire, R-3c): size of the birefringence 0.0081 (single crystal, at 600 nm).", "Measured on Al2O3 (corundum, R-3c): static permittivity 9 (298 K, at 60 Hz).", "Measured on Al2O3 (alumina): static permittivity 9.9 (ceramic).", "Measured on Al2O3 (phase not stated): static permittivity 10 (ceramic, 298 K)."], "structure": {"cell": {"a": 2.648, "b": 8.848, "c": 6.977}, "sites": [["Al", "4a", 0, 0, 0], ["Al", "4c", 0, 0.2456, 0.25], ["O", "4c", 0, 0.893, 0.25], ["O", "8f", 0, 0.3656, 0.5782]], "relaxed_in": "r²SCAN", "starting_structure": "a calculated one from the Open Quantum Materials Database"}, "ground_state": {"method": "r²SCAN", "program": "dft", "energy_above_hull_meV_per_atom": 294, "magnetic_order": "none"}, "notes_on_the_results": {"notes": ["Of the 48.8 that the ions add to the mean permittivity, 40.2 comes from the vibration at 95 cm⁻¹ (kinetic energy 63% Al and 37% O). The polar vibrations' mean frequency, weighted by what each adds and taken over inverse squares, is 104 cm⁻¹.", "The lowest optical vibration's kinetic energy is 58% O and 42% Al, and the highest one's 64% O and 36% Al.", "The structure's symmetry forbids piezoelectricity.", "The remaining notes are on the crystal's structure and ground state.", "The crystal lies 294 meV per atom above another structure of this formula, a measured one (COD 2300448) in space group R-3c."]}, "run_times": {"this_property": ["r²SCAN DFPT Γ-point phonons, permittivity and Born charges with their ground state (10 atoms, 120 k-points, further k-points of its own for the field's response): 7 s on 16 vCPUs (AMD EPYC)."]}}